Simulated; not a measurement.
{"formula": "GaAmO3", "space_group": "P6_3/mmc", "property": "effective masses", "method": {"name": "r²SCAN without spin–orbit coupling or phonons, as the bare bands' conductivity masses, averaged over each edge's carriers at 300 K", "program": "The DFT code and BoltzTraP2 26.3.1"}, "notes": ["A carrier's mass is the harmonic mean over directions.", "The distance to the next band is the least at one k-point, among the states within 0.1 eV of the edge.", "The masses are averaged over magnetic domains.", "The moments are held in their order, which a real crystal may have lost at 300 K. Another order, even of nearly the same energy, can halve or double a heavy mass.", "Values are capped at 50 mₑ. A heavier mass is only rough, and the interpolation's noise can make it far too light.", "In reality an actinide's 5f bands are much changed by spin–orbit coupling and by correlation, which are left out, so the figures for any edge that is made of them are only a rough guide.", "The remaining notes are on the crystal's structure and ground state.", "Nearly all the compounds of Am from which the hull is built are copies of like elements' compounds, so a missing competing phase is likelier than usual.", "A partly filled 5f shell has several states in r²SCAN, and a calculation can end in one that is up to 0.1 eV per atom above the lowest, with another gap and another ranking of the magnetic orders. In our tests against measurement, r²SCAN bound trivalent americium too weakly, by about 0.8 eV for each Am atom, and tetravalent by 0.4. So it can make americium divalent where it really isn't.", "The ground state's moments on americium are the spins alone, without the orbital moments that spin–orbit coupling brings. In trivalent americium, the usual kind, the orbital moment cancels the spin, so americium may really have no moment.", "r²SCAN puts the filled 5f levels of americium too high and the empty ones too low, so the real gap may be much wider than r²SCAN's, as it was by 1.5 to 2 eV in our tests of three dioxides.", "The ground state's two gaps alone don't show whether spin–orbit coupling has inverted the bands.", "With spin–orbit coupling a gap in r²SCAN is usually too narrow, unless the bands are inverted, so it needn't be nearer the real one than the gap without.", "r²SCAN can choose the wrong magnetic order, or give one to a crystal that really has none."], "caution": "Some of these results are doubtful; see the notes after them.", "values": {"electron_mass_mₑ": 0.45, "electron_masses_by_direction_mₑ": {"in the ab plane": 0.36, "along c": 0.89}, "electron_density_of_states_mass_mₑ": 0.42, "effective_density_of_conduction_states_at_300_K_per_cm3": 6.9e+18, "distance_to_the_next_conduction_band_of_its_spin_eV": 0.05, "hole_mass_mₑ": 3.3, "hole_masses_by_direction_mₑ": {"in the ab plane": 2.2, "along c": "over 50"}, "hole_density_of_states_mass_mₑ": 11, "effective_density_of_valence_states_at_300_K_per_cm3": 9.7e+20, "distance_to_the_next_valence_band_of_its_spin_eV": 0.0}, "structure": {"cell": {"a": 3.681, "c": 11.344}, "sites": [["Ga", "2c", "1/3", "2/3", 0.25], ["Am", "2a", 0, 0, 0], ["O", "2b", 0, 0, 0.25], ["O", "4f", "1/3", "2/3", 0.0875]], "relaxed_in": "r²SCAN", "starting_structure": "a guess, made by putting other elements into another crystal's structure, with its cell estimated from like compounds, by learned potentials and a fit to DFT's volumes"}, "ground_state": {"method": "r²SCAN", "program": "dft", "energy_above_hull_meV_per_atom": 91, "magnetic_order": "antiferromagnetic"}, "notes_on_the_results": {"notes": ["Spin–orbit coupling, which is left out, takes much of r²SCAN's gap, so the real masses may be far from these, and even several times lighter.", "Holes: 2.23 mₑ in the ab plane and 300 along c, with a harmonic mean of 3.33. Their density-of-states mass, with all bands and valleys, is 11.5 mₑ. At the edge's own wavevector, the next band of its spin lies 0.02 eV lower. Among the states within 0.1 eV of the edge, that vertical distance falls to zero.", "The gap of these bands, 0.46 eV, is well under HSE06's, 2.07, so their edges may be other states than the real ones, or have other shapes.", "The magnetic cell is twice as large as the crystal's primitive cell. That folds the bands, so the next band can be the same one, brought from another wavevector.", "The remaining notes are on the crystal's structure and ground state.", "Another structure of this formula, one built by analogy with a form of NdGaO₃, in space group Pnma, lies 57 meV per atom below the crystal."], "on_the_method": {"known_error": "We have no test on magnets or on bands as narrow as its holes', whose masses depend strongly on the functional, and whose real carriers often hop as small polarons."}}, "run_times": {"this_property": ["r²SCAN single point with band energies, 7 runs (20 atoms, 490 k-points, spin-polarised): from 72 s (bands at 1 k-point) to 3.6 min (bands at 320 k-points) on 16 vCPUs (Intel Xeon), summing to 18 min.", "BoltzTraP2, band interpolation and Boltzmann transport (20 atoms, 14 bands, 505 irreducible k-points): 20 s on 4 vCPUs (AMD EPYC).", "Together these used 4.7 vCPU-hours."]}}